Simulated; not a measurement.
{"formula": "Sc8P3NSe4", "space_group": "R-3m", "property": "orbital make-up of the electronic states", "method": {"name": "r²SCAN, with Löwdin's projections of the states", "program": "our DFT code", "known_error": "In our tests on 61 crystals, our DFT code and VASP agreed within 0.05 eV on a centre and 1 point on a share nine times in ten, but another choice of orbitals often changes a share by 10 to 60% of itself, and typically moves a centre by 0.1 eV, or by 0.3 for an early metal's d and 0.7 for a metal's p."}, "notes": ["Our DFT code projects the states on free atoms' orbitals, made orthogonal by Löwdin's method, and our own script averages over energy, so counts and shares are approximate.", "A shell's centre is the mean energy of the middle 80% of its filled states, over all its element's atoms, and its marks are the means around their 10% and 90% points. Its count includes its share of the bonds, so a formally empty shell has one too.", "What a shell has below the lowest energy that is counted, as in the 2s bands of N, O and F, is left out, so its count can be short.", "Energies are from the Fermi level, and states are counted down to −12 eV. A shell may have gaps between its marks, so its centre is a mean and needn't be a level. Weight in a distant band can pull a mark far out, and the centre too.", "Densities of states are of both spins, and are converged to about 5%, except beside narrow peaks and in dips. Those at the Fermi level are averaged over about 0.1 eV, so beside a steep edge they take in its tail.", "The rest of the states lies in shells that aren't named, such as most elements' outer s, or in no orbital, as between the atoms. Most metals' empty p shells aren't projected on, so their neighbours' counts and shares take in part of that weight.", "The d shell of Sc is wide enough to take in part of the neighbours' states, so its weight in the filled states and at the Fermi level can be too high.", "These states are calculated without spin–orbit coupling, which would split Se 4p."], "structure": {"cell": {"a": 7.423, "c": 18.693}, "sites": [["Sc", "6c", 0, 0, 0.242], ["Sc", "18h", 0.1551, 0.8449, 0.5706], ["P", "9d", 0.5, 0, 0.5], ["N", "3b", 0, 0, 0.5], ["Se", "3a", 0, 0, 0], ["Se", "9e", 0.5, 0, 0]], "relaxed_in": "r²SCAN", "starting_structure": "a calculated one from the Alexandria database"}, "values": {"filled_shells": {"Sc 3d": {"electrons_per_atom": 1.8, "centre_eV": -3.18, "lower_mark_eV": -6.6, "upper_mark_eV": -0.3}, "P 3p": {"electrons_per_atom": 4.1, "centre_eV": -3.59, "lower_mark_eV": -5.3, "upper_mark_eV": -2.5}, "N 2p": {"electrons_per_atom": 4.3, "centre_eV": -3.97, "lower_mark_eV": -5.1, "upper_mark_eV": -3.4}, "Se 4p": {"electrons_per_atom": 4.8, "centre_eV": -4.48, "lower_mark_eV": -6.0, "upper_mark_eV": -2.7}}, "states_at_the_fermi_level_per_eV_per_atom": 0.39, "mean_states_per_eV_per_atom_in_ranges_from_the_fermi_level": {"−1.5 to 0 eV": 0.17, "−0.3 to 0 eV": 0.37, "0 to 0.3 eV": 0.36, "0 to 1.5 eV": 0.62}, "shares_at_the_fermi_level_percent": {"Sc 3d": 86, "Se 4p": 5, "P 3p": 3, "N 2p": 1, "the rest": 6}, "states_at_the_fermi_level_per_eV_per_atom_of_its_element": {"Sc 3d": 0.67, "P 3p": 0.059, "N 2p": 0.044, "Se 4p": 0.073}}, "ground_state": {"method": "r²SCAN", "program": "our DFT code", "energy_above_hull_meV_per_atom": 85, "magnetic_order": "none"}, "notes_on_the_results": {"notes": ["Within 1.5 eV of the Fermi level the density of states, per eV and atom and averaged over about 0.1 eV, is highest (1.05) at the upper end of that range. Within 1.5 eV of the Fermi level it is lowest (0.011) at −1.40 eV."]}, "run_times": {"this_property": ["Our DFT code, r²SCAN single point with density of states (16 atoms, 6×6×6 k-mesh, 11×11×11 k-mesh for the density of states): 40 s on 16 vCPUs (Intel Xeon)."]}}